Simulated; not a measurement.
{"formula": "Tl3SbS3", "space_group": "R3m", "property": "point defect", "of": {"defect": "Tl vacancy"}, "method": {"name": "HSE06 supercell at one k-point, with the atoms held where r²SCAN+rVV10 left them after a search in PBEsol, and corrected for its size", "program": "VASP 6.6.1, with our DFT code for the band gap and the permittivities, and pydefect 0.10.1 for the correction"}, "notes": ["Charges from +1 to −3 were calculated, in a supercell of 56 atoms whose images lie 12.1 Å apart. There, at one mean-value k-point, away from Γ, VASP relaxed 15 defect structures with PBEsol, and then, with r²SCAN+rVV10, the best at each charge that the defect held. A relaxation stops, often at its first step in the second functional, once it is predicted to gain under 4 meV more in the first or 8 meV in the second, and that gain is counted. One that runs out of steps may have up to 50 meV left. The size correction (after Kumagai and Oba) uses a static permittivity of 18 to 24 by axis.", "The remaining notes are on the crystal's structure and ground state.", "The gap in r²SCAN+rVV10 is typically 20 to 30% too narrow, by our tests.", "With spin–orbit coupling a gap in r²SCAN+rVV10 is usually too narrow, so it needn't be nearer the real one than the gap without."], "caution": "Some of these results are doubtful; see the notes after them.", "structure": {"cell": {"a": 9.525, "c": 7.39}, "sites": [["Tl", "9b", 0.128, 0.872, 0], ["Sb", "3a", 0, 0, 0.5694], ["S", "9b", 0.13, 0.87, 0.411]], "relaxed_in": "r²SCAN+rVV10", "starting_structure": "a calculated one from the Materials Project"}, "values": {"host_band_gap_eV": 1.93, "stable_charges": [0, -1], "further_charges_may_be_stable": true, "transition_levels": [{"charges": "0/-1", "above_valence_band_eV": null, "below_conduction_band_eV": null}]}, "ground_state": {"method": "r²SCAN+rVV10", "program": "our DFT code", "energy_above_hull_meV_per_atom": 0, "magnetic_order": "none"}, "notes_on_the_results": {"notes": ["VASP then ran HSE06 on two of the defect's structures and on the perfect cell, with the atoms held. Those are the states that were stable in r²SCAN or might become so, and the hybrid hasn't tested any other charge. The valence-band top is the perfect cell's highest level, moved by r²SCAN's step from its k-point to the true top, and the gap of 1.9 eV is HSE06's by our DFT code. These values leave out spin–orbit coupling, which narrows the ground state's gap by 0.32 eV.", "As the Fermi level rises through the gap, the defect's charge goes from 0 to −1. (0/−1) isn't settled: at a charge of 0, the search for a trapped hole found only one that has at most a quarter of its orbital on any one atom, and whose depth this method can't give. It isn't known whether the defect can turn positive.", "Counting from the valence-band top, the study from r²SCAN+rVV10's energies, in the same gap, has (0/−1) not settled.", "At a charge of −1, its 5 nearest S (at first 3.02 to 3.49 Å away) move about 0.05 Å outwards, and its 2 nearest Tl (at first 3.66 Å away) move about 0.05 Å inwards.", "In HSE06 some of the charge is in a band at a charge of 0, so that state is left out.", "These further numbers aren't settled. A state at a charge of 0 isn't counted, since some of the charge is in a band. If it is counted, then by HSE06's own states, at 0 and −1, (0/−1) lies 0.10 eV above the valence-band top. The energy of a hole in a wide orbital depends on the cell. At its one k-point, the perfect crystal's highest filled level lies 0.08 eV below the valence-band top, and the hole gains up to 0.08 eV by exchange with itself."], "on_the_method": {"known_error": "This sort of defect wasn't checked systematically, but donors' levels deeper than 0.1 eV were 0.3 eV from measured ones on average, and anion vacancies' 0.5 eV."}}, "run_times": {"this_property": ["Our DFT code, r²SCAN single point, 2 runs (7 atoms): 7 s (54 k-points) and 9 s (6×6×6 k-mesh) on 4 vCPUs (AMD EPYC).", "Our DFT code, r²SCAN single point with band energies, 3 runs (7 atoms, 54 k-points): from 7 s (bands at 12 k-points) to 13 s (bands at 62 k-points) on 4 vCPUs (AMD EPYC), summing to 32 s.", "Our DFT code, HSE06 single point with band energies (7 atoms, 54 k-points, bands at 2 k-points): 30 s on 16 vCPUs (AMD EPYC).", "Our DFT code, r²SCAN single point with band energies (7 atoms, 100 k-points, bands at 4 k-points): 7 s on 4 vCPUs (AMD EPYC).", "Our DFT code, r²SCAN DFPT Γ-point phonons, permittivity and Born charges with their ground state (7 atoms, 100 k-points, further k-points of its own for the field's response): 26 s on 16 vCPUs (AMD EPYC).", "pydefect, finite-size charge corrections, 21 runs: 2 to 4 s each on 4 vCPUs (AMD EPYC), summing to 50 s.", "Its runs, timed or not, include those on the perfect crystal, and the semilocal search for the defect's structures."]}}